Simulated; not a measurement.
{"formula": "Y4IrAu3", "space_group": "P4/mmm", "property": "Mössbauer parameters", "of": {"nucleus": "193Ir"}, "method": {"name": "r²SCAN", "program": "dft", "known_error": "In our tests its isomer shifts missed 7 measured ones by 0.12 mm/s on average, of a range of 2.5, but none was in an alloy."}, "notes": ["The parameters are for atoms at rest. They are calculated with harder PAW data than usual. Velocities are for the γ ray of 73 keV.", "The isomer shift is against Ir metal, from the density at the nucleus by a straight line that is fitted to the measured shifts of 7 sites. So few sites make the known error itself unsure, and five of them are complex ions, which we calculated in salts of our own choice. We have compared this nucleus's splitting with measurement in only one oxide, where they agreed.", "Spin–orbit coupling is left out, which can move the gradients at and beside Ir and Au. In our tests it moved some heavy elements' by next to nothing, and Bi's in Bi₂Se₃ by over half."], "caution": "Some of these results are doubtful; see the notes after them.", "structure": {"cell": {"a": 3.524, "c": 14.332}, "sites": [["Y", "2g", 0, 0, 0.1153], ["Y", "2g", 0, 0, 0.3721], ["Ir", "1c", 0.5, 0.5, 0], ["Au", "1d", 0.5, 0.5, 0.5], ["Au", "2h", 0.5, 0.5, 0.2467]], "relaxed_in": "r²SCAN", "starting_structure": "a calculated one from the Alexandria database"}, "values": {"sites": {"Ir": {"isomer_shift_mm_per_s": 1.55, "quadrupole_splitting_mm_per_s": null}}}, "ground_state": {"method": "r²SCAN", "program": "dft", "energy_above_hull_meV_per_atom": 34, "magnetic_order": "none"}, "notes_on_the_results": {"notes": ["At Ir the quadrupole splitting comes out as 0.14 mm/s in size. That isn't given as a value, since a coarser mesh of k-points changes it by 0.18 mm/s."]}, "run_times": {"this_property": ["r²SCAN single point with electric field gradients (8 atoms, 2,312 k-points, 800 eV cutoff): 39 s on 16 vCPUs (AMD EPYC).", "r²SCAN single point with electric field gradients (8 atoms, 972 k-points, 800 eV cutoff): 1.9 min on 4 vCPUs (AMD EPYC).", "Together these used 18 vCPU-minutes."]}}